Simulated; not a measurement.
{"formula": "La2GeS", "space_group": "R-3m", "property": "electric field gradients and quadrupole couplings", "method": {"name": "r²SCAN+rVV10", "program": "dft", "known_error": "In our tests on 74 crystals, 83 quadrupole couplings of various elements lay typically 10% from the measured ones, and within 25% four times in five, though small ones can be far off."}, "notes": ["The gradients are for atoms at rest. Vzz is the tensor's principal value of largest size. A coupling is the size of eQVzz/h, for the isotope's tabulated quadrupole moment Q (Stone, IAEA, INDC(NDS)-0833, 2021)."], "caution": "Some of these results are doubtful; see the notes after them.", "structure": {"cell": {"a": 4.318, "c": 20.967}, "sites": [["La", "6c", 0, 0, 0.2501], ["Ge", "3a", 0, 0, 0], ["S", "3b", 0, 0, 0.5]], "relaxed_in": "r²SCAN+rVV10", "starting_structure": "a calculated one from the Alexandria database"}, "values": {"sites": {"La": {"Vzz_1e21_V_per_m2": 1.26, "asymmetry": 0.0, "Vzz_axis": "along c", "isotope": "139La", "quadrupole_coupling_size_MHz": 6.28, "highest_NQR_line_MHz": 1.35}, "Ge": {"Vzz_1e21_V_per_m2": -0.22, "asymmetry": 0.0, "isotope": "73Ge", "quadrupole_coupling_size_MHz": 1.04, "highest_NQR_line_MHz": 0.173}, "S": {"Vzz_1e21_V_per_m2": -1.49, "asymmetry": 0.0, "isotope": "33S", "quadrupole_coupling_size_MHz": 2.49, "highest_NQR_line_MHz": 1.25}}}, "ground_state": {"method": "r²SCAN+rVV10", "program": "dft", "energy_above_hull_meV_per_atom": 37, "magnetic_order": "none"}, "notes_on_the_results": {"notes": ["At Ge and S, a coarser mesh of k-points may change the gradient by up to a quarter, or by 0.04 × 10²¹ V/m² where it is small.", "The remaining notes are on the crystal's structure and ground state.", "The crystal lies 37 meV per atom above another structure of this formula, one from Alexandria in space group I4_1/amd."]}, "run_times": {"this_property": ["r²SCAN+rVV10 single point with electric field gradients, 2 runs (4 atoms): 15 s (4,000 k-points) and 23 s (8,788 k-points) on 16 vCPUs (Intel Xeon)."]}}